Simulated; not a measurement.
{"formula": "Ba2ZnSi2O7", "space_group": "C2/c", "property": "the electronic and static permittivities, Born charges and optical vibrations at Γ", "method": {"name": "the dielectric response, starting from the crystal as relaxed in r²SCAN+rVV10", "program": "our DFT code", "run_in": "r²SCAN+rVV10", "as_run": ["Our DFT code calculated the response to a field by perturbation theory in r²SCAN, and the vibrations at Γ from displacements in r²SCAN+rVV10, for the relaxed crystal."], "by_quantity": ["birefringence: r²SCAN, of the electrons alone, at long wavelengths; in size", "electronic permittivity: r²SCAN", "refractive index: r²SCAN, of the electrons alone, at long wavelengths"], "in_general": "Perturbation theory gives the electronic permittivity and, except in most magnets, the Born charges. Where it can't take the ground state's functional, another stands in. Harmonic vibrations give the ions' part. Against measurements, r²SCAN's electronic permittivity was typically 5% off (HSE06's 2%), at worst 31% high or 66% low, and the top frequency 3%. Across 120 crystals, r²SCAN's static permittivity was typically 4% off below 20, and 21% above. Our DFT code gives the electrons' response and force constants. A repeat uses VASP. Our own scripts take slopes where runs give only forces or Berry phases, impose symmetry and sum rules, find the modes, and apply Gonze and Lee's formulas."}, "notes": ["Our DFT code calculated the response to a field by perturbation theory in r²SCAN, and the vibrations at Γ from displacements in r²SCAN+rVV10, for the relaxed crystal."], "structure": {"cell": {"a": 8.408, "b": 10.68, "c": 8.419, "beta": 111.27}, "sites": [["Ba", "8f", 0.2257, 0.0432, 0.4732], ["Zn", "4e", 0, 0.7411, 0.25], ["Si", "8f", 0.1146, 0.2824, 0.1372], ["O", "4e", 0, 0.3342, 0.25], ["O", "8f", 0.0285, 0.3539, 0.9551], ["O", "8f", 0.1099, 0.1323, 0.132], ["O", "8f", 0.1978, 0.1563, 0.7635]], "relaxed_in": "r²SCAN+rVV10", "starting_structure": "a measured one from the Crystallography Open Database"}, "values": {"electronic_permittivity": "3.01 (in r²SCAN)", "static_permittivity": 8.7, "refractive_index": "1.736 (in r²SCAN)", "birefringence": "0.024 (in r²SCAN)", "lowest_optical_vibration_at_Γ_in_cm⁻¹": 75, "highest_vibration_at_Γ_without_the_longitudinal_shift_in_cm⁻¹": 988, "highest_vibration_at_Γ_with_the_longitudinal_shift_in_cm⁻¹": 1055}, "notes_on_the_results": {"notes": ["Electronic permittivity ε∞, with the ions held: 3.01 along b, and from 2.97 to 3.06 in the plane of a and c, with a mean of 3.01. Well below the gap and above the vibrations, the mean gives a refractive index of 1.736, and the birefringence is 0.024.", "Born charges in e, as means over directions, with their range over an element's sites: Ba +2.68, Zn +2.04, Si +2.96, O −1.97 to −1.87.", "Static permittivity, with the ions free and the cell held: 7.36 along b, and from 9.24 to 9.48 in the plane of a and c, with a mean of 8.69. Of the 5.68 that the ions add to the mean, 1.27 comes from the vibration at 172 cm⁻¹ (kinetic energy 67% O and 18% Zn), 0.70 from that at 122 cm⁻¹ (42% Ba, 27% Zn, 20% O and 11% Si) and 0.68 from that at 191 cm⁻¹ (51% O, 22% Si, 15% Ba and 11% Zn). The lowest vibration that adds 0.1 or more is at 90 cm⁻¹ (90% Ba), and adds 0.10. The polar vibrations' mean frequency, weighted by what each adds and taken over inverse squares, is 170 cm⁻¹.", "Optical vibrations at Γ, without the longitudinal shift, run from 75 to 988 cm⁻¹, and number 69. The lowest one's kinetic energy is 41% O, 25% Zn, 23% Ba and 10% Si, and the highest one's 54% O and 46% Si. With the field that a long polar wave brings, the highest frequency in any direction is 1055 cm⁻¹."]}, "run_times": {"this_calculation": ["Our DFT code, r²SCAN+rVV10 finite-difference Γ-point phonons with their ground state (24 atoms, 30 k-points): 3.3 min on 16 vCPUs (Intel Xeon).", "Our DFT code, r²SCAN DFPT permittivity and Born charges with their ground state (24 atoms, 30 k-points, 30-point k-mesh for the density and further k-points of its own for the field's response): 26 s on 16 vCPUs (Intel Xeon).", "Together these used 59 vCPU-minutes."]}}